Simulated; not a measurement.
{"formula": "Y5In4", "space_group": "P6_3/mcm", "property": "relaxed structure and formation energy", "method": {"name": "r²SCAN", "program": "dft", "known_error": "On alloys and other crystals with few anions or none in our tests, it missed measured formation enthalpies by 0.05 eV per atom and volumes by 1.5% on average. Its competing phases and elements may have used any of our builds. Put on one zero, their energies agreed within 0.13 meV per atom in nine of ten, but about one magnetic run in fifty ended in another state."}, "notes": ["A learned potential took the relaxation's first steps, and DFT finished it. No distortion of lower symmetry was looked for, except any that an order of spins or orbitals brings, so the crystal may be unstable against one.", "The hull is built from a list of measured and predicted phases of these elements, in the same method. Most of those were relaxed by a learned potential and then loosely by DFT, which in a few left the potential's cell as it was.", "In our tests the cohesive energies of 22 transition metals missed by 0.4 eV per atom on average, and a compound carries its elements' errors in proportion.", "The states at the Fermi level are averaged over about 0.1 eV.", "A label such as Y1 counts that element's sites, in the structure's order.", "The formation energy is relative to hcp Y (ferromagnetic in r²SCAN, unlike the real metal; the moments lower that metal by about 40 meV per Y atom) and tetragonal In.", "Our list of phases has no other structure of this formula, so none was compared."], "caution": "Some of these results are doubtful; see the notes after them.", "values": {"formation_energy_eV_per_atom": -0.583, "energy_above_hull_meV_per_atom": 22, "cohesive_energy_eV_per_atom": 3.94, "band_gap_eV": 0.0, "states_at_fermi_level_per_eV_per_atom": 0.59, "unenhanced_sommerfeld_coefficient_mJ_per_K2_per_mol_of_atoms": 1.38, "density_g_per_cm3": 6.01, "volume_Å3_per_atom": 27.76, "magnetic_order": "ferromagnetic", "kind_of_order_is_decided_in_this_method": true, "net_moment_μB_per_formula_unit": 0.77, "dimensions_of_bonding": 3, "is_polar": false, "nearest_neighbours_Å": {"Y–In": 3.14, "Y–Y": 3.34}, "neighbours": {"Y1": "8 Y (2 at 3.34 and 6 at 3.74 Å) and 6 In at 3.37 Å", "Y2": "7 In at 3.14 to 3.44 Å and 4 Y at 3.74 Å", "In1": "6 Y at 3.14 Å and 2 In at 3.34 Å", "In2": "9 Y at 3.15 to 3.44 Å"}, "lowest_mixture_of_other_formulas": [{"formula": "Y3In2", "space_group": "I4/mcm", "share_of_atoms": 0.556, "formation_energy_eV_per_atom": -0.592, "structure_is_by_analogy": true}, {"formula": "YIn", "space_group": "Cmcm", "share_of_atoms": 0.444, "formation_energy_eV_per_atom": -0.621, "structure_is_by_analogy": true}], "energy_above_that_mixture_meV_per_atom": 22}, "structure": {"cell": {"a": 9.29, "c": 6.686}, "sites": [["Y", "4d", "1/3", "2/3", 0], ["Y", "6g", 0.2856, 0, 0.25], ["In", "2b", 0, 0, 0], ["In", "6g", 0.6252, 0, 0.25]], "relaxed_in": "r²SCAN", "before_relaxation": {"source": "a calculated one from the Alexandria database", "space_group": "P6_3/mcm", "cell": {"a": 9.317, "c": 6.671}, "sites": [["Y", "4d", "1/3", "2/3", 0], ["Y", "6g", 0.2887, 0, 0.25], ["In", "2b", 0, 0, 0], ["In", "6g", 0.6273, 0, 0.25]]}}, "notes_on_the_results": {"notes": ["The YIn in the mixture lies 17 meV per atom below a measured form, which is in space group Pm-3m (COD 1539397).", "The relaxed crystal is itself among the listed phases, one built by analogy with a form of Tm₅In₄.", "DFT often gives a metal weak moments that the real one lacks, so this one's may not be real."]}, "run_times": {"relaxation_and_ground_state": ["The learned potential PET-MAD, first guess at the structure, which DFT may not use (18 atoms): 11 s on 4 vCPUs (AMD EPYC).", "r²SCAN single point, 2 runs (18 atoms): 19 s (96 k-points, light settings) and 44 s (36 k-points, spin-polarised) on 4 vCPUs (AMD EPYC).", "r²SCAN single point, 9 runs: from 10 s (18 atoms, 216 k-points) to 75 s (36 atoms, 48 k-points, spin-polarised, light settings) on 16 vCPUs (AMD EPYC), summing to 4.4 min.", "r²SCAN relaxation (18 atoms, 96 k-points, spin-polarised, 4 steps): 25 s on 16 vCPUs (AMD EPYC).", "r²SCAN single point with band energies (18 atoms, 216 k-points, bands at 68 k-points, spin-polarised): 50 s on 16 vCPUs (AMD EPYC).", "Together these used 96 vCPU-minutes."]}}